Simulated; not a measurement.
{"formula": "Rb3ScTh2Te6", "space_group": "C2/m", "property": "orbital make-up of the electronic states", "method": {"name": "r²SCAN+rVV10, with Löwdin's projections of the states", "program": "our DFT code", "known_error": "In our tests on 61 crystals, our DFT code and VASP agreed within 0.05 eV on a centre and 1 point on a share nine times in ten, but another choice of orbitals often changes a share by 10 to 60% of itself, and typically moves a centre by 0.1 eV, or by 0.3 for an early metal's d and 0.7 for a metal's p."}, "notes": ["Our DFT code projects the states on free atoms' orbitals, made orthogonal by Löwdin's method, and our own script averages over energy, so counts and shares are approximate.", "A shell's centre is the mean energy of the middle 80% of its filled states, over all its element's atoms, and its marks are the means around their 10% and 90% points. Its count includes its share of the bonds, so a formally empty shell has one too.", "Energies are from the Fermi level, and states are counted down to −12 eV, or −17 for Rb 4p, Sc 3d, Th 6d, Te 5s and Te 5p. A shell may have gaps between its marks, so its centre is a mean and needn't be a level. Weight in a distant band can pull a mark far out, and the centre too.", "Densities of states are of both spins, and are converged to about 5%, except beside narrow peaks and in dips. Those at the Fermi level are averaged over about 0.1 eV, so beside a steep edge they take in its tail.", "The empty d shell of Rb isn't projected on, though those of Ca, Sr and Ba are. So the other atoms' figures take in part of that weight, and can read up to about a fifth higher than they would beside one of those three.", "The rest of the states lies in shells that aren't named, such as most elements' outer s, or in no orbital, as between the atoms. Most metals' empty p shells aren't projected on, so their neighbours' counts and shares take in part of that weight.", "The d shells of Sc and Th are wide enough to take in part of the neighbours' states, so their weight in the filled states and at the Fermi level can be too high.", "The f shell of Th is empty in the free atom, so its count is mixed in from other states, and its weight in the filled states and at the Fermi level depends much on the projection.", "These states are calculated without spin–orbit coupling, which would split Rb 4p, Te 5p, Th 5f and Th 6d."], "structure": {"cell": {"a": 7.681, "b": 13.307, "c": 8.938, "beta": 106.7}, "sites": [["Rb", "2a", 0, 0, 0], ["Rb", "4g", 0, 0.3275, 0], ["Sc", "2d", 0, 0.5, 0.5], ["Th", "4h", 0, 0.1657, 0.5], ["Te", "4i", 0.2521, 0, 0.7084], ["Te", "8j", 0.2271, 0.3409, 0.7054]], "relaxed_in": "r²SCAN+rVV10", "starting_structure": "a calculated one from the Alexandria database"}, "values": {"filled_shells": {"Rb 4p": {"electrons_per_atom": 6.0, "centre_eV": -12.94, "lower_mark_eV": -13.2, "upper_mark_eV": -12.4}, "Sc 3d": {"electrons_per_atom": 1.7, "centre_eV": -2.77, "lower_mark_eV": null, "upper_mark_eV": -0.1}, "Th 6d": {"electrons_per_atom": 2.7, "centre_eV": null, "lower_mark_eV": null, "upper_mark_eV": -0.2}, "Th 5f": {"electrons_per_atom": 0.5, "centre_eV": -2.79, "lower_mark_eV": -5.0, "upper_mark_eV": -0.8}, "Te 5s": {"electrons_per_atom": 1.7, "centre_eV": -11.83, "lower_mark_eV": -12.7, "upper_mark_eV": -11.2}, "Te 5p": {"electrons_per_atom": 4.7, "centre_eV": -3.52, "lower_mark_eV": -4.7, "upper_mark_eV": -2.6}}, "states_at_the_fermi_level_per_eV_per_atom": 0.58, "mean_states_per_eV_per_atom_in_ranges_from_the_fermi_level": {"−1.5 to 0 eV": 0.11, "−0.3 to 0 eV": 0.46, "0 to 0.3 eV": 0.82, "0 to 1.5 eV": 1.74}, "shares_at_the_fermi_level_percent": {"Th 6d": 45, "Sc 3d": 24, "Th 5f": 12, "Te 5p": 8, "the rest": 11}, "states_at_the_fermi_level_per_eV_per_atom_of_its_element": {"Sc 3d": 1.64, "Th 6d": 1.56, "Th 5f": 0.41, "Te 5s": 0.005, "Te 5p": 0.089}}, "ground_state": {"method": "r²SCAN+rVV10", "program": "our DFT code", "energy_above_hull_meV_per_atom": 32, "magnetic_order": "none"}, "notes_on_the_results": {"notes": ["Part of Th 6d lies far down, among the s bands, which pull its lower mark down to −9.6 eV, and can pull its centre too, which comes out at −3.67 eV, so neither is given as a value.", "Part of Sc 3d lies far down, among the s bands, which pull its lower mark down to −6.7 eV, so that isn't given as a value.", "Within 1.5 eV of the Fermi level the density of states, per eV and atom and averaged over about 0.1 eV, is highest (3.59) at +1.25 eV. Unaveraged, it is under 0.002, as in a gap or a very light band, from about −2.08 to −0.48 eV."]}, "run_times": {"this_property": ["Our DFT code, r²SCAN+rVV10 single point with density of states (12 atoms, 144 k-points, 800-point k-mesh for the density of states): 2.2 min on 16 vCPUs (Intel Xeon)."]}}